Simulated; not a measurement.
{"material": "amorphous SiO₂/largely crystalline HfO₂ with an oxide layer of 50% Ti and 50% U", "family": "dipole layers between amorphous silica and largely crystalline hafnia", "design": {"dopant": "U", "codopant": "Ti", "share": 50}, "added_cations_1e14_per_cm2": {"Ti": 3.63, "U": 3.63}, "method": "Learned potentials made this structure. NEP89 quenched the two films, and PET-MAD relaxed them, and then, with every mass set to 25 u, melted the middle of the stack at 5000 K, held it at 3200 K for 4.5 ps, cooled it to 1400 K in 9 ps and then to 100 K, and relaxed it. r²SCAN at 500 eV (PAW, Γ point, dipole correction) then relaxed it for up to 12 steps, towards 0.12 eV/Å. Atoms tagged 0 stayed where the potentials put them, and those tagged 2 moved as one body. The undoped stacks' and crystalline oxides' values were calculated beforehand in the DFT code, with the same PAW files. A threshold shift is the vacuum step of a blank, which is the same stack with a layer of HfO₂, less this stack's.", "check_against_measurements": "This method missed its check: for six elements, differences between mean shifts were 0.32 V off, where 0.25 was allowed and predicting no change gives 0.44. That supports a large change's direction, and not its size. The other quantities are unchecked. Measured with Ti alone, in other stacks: about +0.25 V for 1 nm of its oxide (Maeng et al., Applied Physics Letters 96, 082905, 2010). No measured shift was compared for U.", "limits": "There is no silicon channel, gate metal or fixed charge, and the layer was put at the interface by hand. The potentials have no explicit long-range electrostatics. PET-MAD's energies favour large dipoles more than r²SCAN's do, so it probably exaggerates differences between layers. The slab's free faces can set its gap. The melt's height is fixed by an assumed volume for each oxide, which the added thickness mostly repeats.", "note": "This is one small glass. Its step scatters from glass to glass by 0.6 to 1.2 V, depending on the layer, so only the mean of many is a prediction. A state's shares are as the DFT code divides it among the atoms, and another division would give other shares.", "zero_of_the_shifts": "The blank only adds HfO₂ to HfO₂, which should shift nothing, yet its vacuum step lies 0.26 ± 0.05 V from that of the stack with no layer, for an unknown cause. So the zero of these shifts is unsure by about that much, and those from the blank were mostly more negative than the measured ones. This layer's mean shift is negative from the blank and positive from the stack with no layer, so the calculation doesn't show which way it moves a threshold.", "threshold_shift_of_all_cells_V": {"mean": -0.193, "standard_error": 0.068, "cells": 116, "mean_from_the_stack_with_no_layer": 0.072}, "r2SCAN": {"vacuum_step_hafnia_less_silica_eV": -1.109, "slab_gap_eV": 1.626, "highest_filled_state_shares": {"Si": 0.0, "O": 0.93, "Hf": 0.05, "Ti": 0.0, "U": 0.02}, "lowest_empty_state_shares": {"Si": 0.0, "O": 0.1, "Hf": 0.0, "Ti": 0.0, "U": 0.89}, "threshold_shift_V": -0.284, "largest_force_left_eV_per_angstrom": 0.734, "dopants": {"Ti": {"effective_coordination_number": 4.2, "oxygen_bond_angstrom": 1.843, "share_of_its_oxygens_on_Si": 0.25, "share_of_its_oxygens_on_Hf": 0.5}, "U": {"effective_coordination_number": 4.66, "oxygen_bond_angstrom": 2.02, "share_of_its_oxygens_on_Si": 0.2, "share_of_its_oxygens_on_Hf": 0.5}}, "Si_O_Si_bridges": 44, "oxygens_on_one_Si": 8, "O_O_bonds": 0}, "structure_from_the_learned_potentials": {"cell_angstrom": [10.5, 10.5, 30.0], "elements": "Si O O O O O O O O O Si Si O Si O O O O O Si O O Si Si Si O O Si O O O O O Si Si Si Si O O O Si O Si O O Si O Si O O O O O O O Si Si O O Si O Si Si O O Si O O O O O Si Hf Hf O Hf Hf O O O Hf O Hf O O O O O O O O O O O Hf Hf O O O O O O O O O O O Hf O O O Hf O Hf Hf O Hf O O Hf O Hf Hf O O Hf O O Hf O O Hf Hf O Hf O O O Hf O Hf O O Hf Ti O U Ti O O O O O O U O O O Ti O O O U O O U Ti O O O O O", "tags": "0100100000001111101000011001101000111101010101101010101100100110000111101112121222122222222111221122211212211212121112121222111221112121111212211111111111111111111111111111", "positions_angstrom": [[1.001, 0.464, 6.37], [0.878, 9.224, 9.949], [0.733, 9.462, 5.743], [10.414, 1.648, 6.028], [2.442, 9.427, 13.805], [9.079, 9.995, 8.707], [3.467, 5.588, 7.582], [7.79, 6.24, 5.382], [2.524, 7.428, 5.757], [0.857, 7.606, 7.695], [3.625, 1.691, 6.834], [9.263, 5.832, 5.964], [7.298, 4.374, 12.412], [4.377, 8.109, 10.584], [7.553, 2.444, 10.365], [6.113, 1.838, 12.978], [2.177, 5.041, 12.226], [1.061, 4.887, 7.931], [0.45, 0.409, 12.64], [0.24, 6.236, 8.324], [2.949, 3.075, 7.32], [9.174, 3.035, 8.061], [0.988, 7.881, 6.092], [6.498, 5.72, 12.897], [2.637, 3.751, 11.317], [4.939, 6.402, 5.434], [7.831, 2.153, 6.004], [0.204, 1.711, 11.685], [0.457, 6.605, 9.93], [4.55, 7.909, 7.514], [4.842, 1.303, 10.601], [6.599, 3.22, 8.061], [0.977, 0.293, 7.976], [2.572, 4.368, 8.194], [8.234, 3.548, 11.391], [0.061, 10.397, 9.226], [1.226, 7.848, 10.7], [7.459, 8.982, 10.519], [10.41, 6.859, 5.372], [5.186, 8.517, 11.94], [3.802, 6.824, 6.549], [8.478, 4.563, 10.059], [9.294, 2.764, 6.438], [7.252, 6.999, 12.244], [5.089, 1.95, 6.166], [6.836, 8.535, 11.945], [2.791, 4.135, 9.762], [7.906, 3.385, 9.039], [1.558, 2.585, 11.551], [3.947, 0.714, 8.067], [3.589, 1.17, 13.007], [9.305, 6.053, 7.589], [10.359, 1.149, 10.215], [6.349, 5.993, 7.544], [3.608, 3.686, 17.447], [4.758, 1.887, 12.108], [7.565, 9.588, 9.038], [6.233, 4.165, 5.607], [0.741, 8.166, 12.223], [6.339, 5.727, 5.937], [6.504, 0.295, 8.812], [4.93, 0.362, 9.297], [0.888, 9.427, 13.27], [2.498, 0.951, 5.922], [7.126, 8.416, 8.019], [6.422, 2.822, 6.474], [9.533, 4.225, 5.712], [6.661, 5.842, 14.501], [5.395, 7.099, 9.778], [4.093, 3.36, 11.904], [4.305, 9.449, 9.722], [5.906, 7.376, 8.249], [1.965, 2.55, 20.47], [8.814, 2.855, 20.456], [1.215, 6.242, 14.588], [8.846, 7.08, 24.199], [5.351, 7.963, 20.576], [1.842, 8.334, 22.615], [2.306, 6.57, 19.34], [1.846, 0.359, 22.81], [3.595, 9.746, 23.099], [5.345, 8.334, 22.617], [8.77, 2.38, 16.968], [0.098, 5.93, 24.623], [3.595, 3.123, 24.57], [8.845, 5.607, 22.813], [0.095, 8.37, 24.572], [5.344, 3.083, 22.614], [7.091, 3.122, 24.569], [7.095, 8.372, 24.574], [3.596, 0.683, 24.623], [0.135, 3.128, 16.671], [1.839, 0.65, 15.715], [7.142, 4.326, 20.933], [3.596, 4.495, 23.098], [0.095, 9.744, 23.101], [0.024, 7.008, 20.906], [5.278, 1.615, 18.844], [0.096, 3.121, 24.568], [7.094, 0.682, 24.628], [1.846, 3.084, 22.614], [6.94, 9.502, 21.04], [10.363, 4.308, 20.938], [3.596, 5.932, 24.626], [3.751, 4.355, 20.808], [8.844, 8.334, 22.617], [5.347, 0.358, 22.809], [10.478, 0.309, 19.004], [5.1, 6.489, 19.272], [5.344, 5.609, 22.81], [3.824, 1.738, 20.82], [7.095, 9.745, 23.103], [7.814, 9.338, 15.624], [1.847, 7.079, 24.197], [5.454, 3.127, 20.486], [7.041, 3.6, 16.429], [5.377, 2.567, 17.155], [8.844, 0.358, 22.814], [4.02, 1.728, 15.893], [5.346, 1.83, 24.197], [7.146, 6.992, 20.677], [8.845, 1.83, 24.198], [5.345, 7.08, 24.199], [7.094, 5.933, 24.623], [3.981, 9.493, 21.006], [5.401, 0.316, 20.397], [0.131, 1.756, 20.614], [0.096, 0.682, 24.624], [1.846, 1.831, 24.197], [0.676, 5.766, 17.347], [5.511, 9.276, 19.02], [3.61, 5.14, 18.929], [7.094, 4.495, 23.098], [1.71, 1.456, 18.598], [0.096, 4.495, 23.098], [8.305, 9.219, 18.577], [6.915, 1.757, 20.822], [9.212, 5.028, 15.396], [8.858, 8.195, 20.489], [1.848, 5.609, 22.807], [7.206, 5.591, 19.181], [3.591, 8.373, 24.569], [8.844, 3.084, 22.615], [2.121, 2.45, 16.738], [0.516, 4.953, 15.76], [10.197, 9.686, 20.653], [7.08, 0.532, 14.473], [7.538, 5.325, 15.922], [1.77, 4.056, 19.167], [6.774, 1.047, 16.652], [4.877, 5.726, 12.753], [8.62, 4.059, 18.733], [9.828, 0.604, 16.888], [7.437, 9.642, 12.939], [0.399, 5.811, 19.41], [2.855, 7.564, 10.782], [9.509, 2.785, 12.095], [0.78, 9.264, 17.796], [0.491, 9.942, 16.185], [9.008, 6.702, 19.023], [5.256, 10.217, 14.531], [8.822, 1.553, 18.846], [3.052, 5.71, 13.927], [10.481, 9.168, 14.585], [5.305, 8.564, 16.48], [6.824, 8.963, 17.336], [3.493, 0.298, 14.537], [5.69, 4.143, 18.724], [3.894, 6.189, 15.439], [7.127, 6.466, 17.279], [8.553, 1.714, 14.851], [2.053, 3.937, 15.208]]}, "structure_after_r2SCAN": {"cell_angstrom": [10.5, 10.5, 30.0], "elements": "Si O O O O O O O O O Si Si O Si O O O O O Si O O Si Si Si O O Si O O O O O Si Si Si Si O O O Si O Si O O Si O Si O O O O O O O Si Si O O Si O Si Si O O Si O O O O O Si Hf Hf O Hf Hf O O O Hf O Hf O O O O O O O O O O O Hf Hf O O O O O O O O O O O Hf O O O Hf O Hf Hf O Hf O O Hf O Hf Hf O O Hf O O Hf O O Hf Hf O Hf O O O Hf O Hf O O Hf Ti O U Ti O O O O O O U O O O Ti O O O U O O U Ti O O O O O", "tags": "0100100000001111101000011001101000111101010101101010101100100110000111101112121222122222222111221122211212211212121112121222111221112121111212211111111111111111111111111111", "positions_angstrom": [[1.001, 0.464, 6.37], [0.897, 9.187, 9.923], [0.733, 9.462, 5.743], [10.414, 1.648, 6.028], [2.464, 9.359, 13.684], [9.079, 9.995, 8.707], [3.467, 5.588, 7.582], [7.79, 6.24, 5.382], [2.524, 7.428, 5.757], [0.857, 7.606, 7.695], [3.625, 1.691, 6.834], [9.263, 5.832, 5.964], [7.418, 4.294, 12.464], [4.375, 8.084, 10.586], [7.594, 2.414, 10.358], [6.158, 1.733, 12.974], [2.26, 4.893, 12.353], [1.061, 4.887, 7.931], [0.448, 0.35, 12.665], [0.24, 6.236, 8.324], [2.949, 3.075, 7.32], [9.174, 3.035, 8.061], [0.988, 7.881, 6.092], [6.682, 5.675, 12.928], [2.658, 3.688, 11.31], [4.939, 6.402, 5.434], [7.831, 2.153, 6.004], [0.248, 1.64, 11.683], [0.449, 6.573, 9.925], [4.55, 7.909, 7.514], [4.82, 1.316, 10.589], [6.599, 3.22, 8.061], [0.977, 0.293, 7.976], [2.572, 4.368, 8.194], [8.307, 3.498, 11.38], [0.07, 10.359, 9.219], [1.233, 7.81, 10.684], [7.459, 9.015, 10.527], [10.41, 6.859, 5.372], [5.209, 8.459, 11.939], [3.802, 6.824, 6.549], [8.494, 4.548, 10.067], [9.294, 2.764, 6.438], [7.291, 6.922, 12.111], [5.089, 1.95, 6.166], [6.854, 8.463, 11.915], [2.827, 4.122, 9.773], [7.906, 3.385, 9.039], [1.626, 2.481, 11.518], [3.947, 0.714, 8.067], [3.631, 1.085, 13.041], [9.305, 6.053, 7.589], [10.379, 1.097, 10.221], [6.349, 5.993, 7.544], [3.402, 3.215, 17.701], [4.789, 1.791, 12.135], [7.565, 9.588, 9.038], [6.233, 4.165, 5.607], [0.691, 8.113, 12.181], [6.339, 5.727, 5.937], [6.504, 0.295, 8.812], [4.93, 0.35, 9.293], [0.893, 9.341, 13.235], [2.498, 0.951, 5.922], [7.126, 8.416, 8.019], [6.422, 2.822, 6.474], [9.533, 4.225, 5.712], [7.071, 5.914, 14.468], [5.393, 7.082, 9.77], [4.106, 3.296, 12.002], [4.325, 9.443, 9.745], [5.906, 7.376, 8.249], [1.912, 2.135, 20.512], [8.687, 2.532, 20.457], [1.871, 5.865, 14.883], [8.748, 6.802, 24.181], [5.213, 7.681, 20.541], [1.745, 8.057, 22.597], [2.298, 6.313, 19.765], [1.748, 0.082, 22.792], [3.497, 9.469, 23.08], [5.247, 8.057, 22.599], [8.739, 2.206, 17.053], [0.0, 5.653, 24.605], [3.497, 2.846, 24.552], [8.748, 5.33, 22.795], [-0.002, 8.092, 24.554], [5.246, 2.806, 22.595], [6.993, 2.845, 24.551], [6.997, 8.095, 24.556], [3.499, 0.406, 24.605], [0.171, 2.936, 16.801], [1.948, 0.188, 15.861], [7.048, 4.053, 20.902], [3.498, 4.217, 23.08], [-0.002, 9.467, 23.083], [-0.034, 6.862, 20.992], [5.314, 1.386, 18.765], [-0.002, 2.844, 24.55], [6.996, 0.405, 24.61], [1.748, 2.807, 22.596], [6.849, 9.209, 21.006], [10.106, 4.131, 20.925], [3.498, 5.655, 24.608], [3.777, 4.114, 20.821], [8.747, 8.057, 22.599], [5.249, 0.081, 22.791], [10.371, -0.009, 19.025], [5.001, 6.231, 19.194], [5.246, 5.331, 22.792], [3.812, 1.443, 20.776], [6.997, 9.468, 23.085], [7.863, 9.202, 15.665], [1.749, 6.802, 24.179], [5.385, 2.855, 20.453], [7.085, 3.455, 16.35], [5.328, 2.455, 17.104], [8.746, 0.081, 22.796], [3.998, 1.535, 15.873], [5.248, 1.552, 24.179], [7.031, 6.721, 20.62], [8.747, 1.553, 24.18], [5.247, 6.802, 24.181], [6.996, 5.656, 24.605], [3.913, 9.237, 20.95], [5.358, 0.037, 20.306], [0.016, 1.495, 20.64], [-0.002, 0.405, 24.606], [1.749, 1.554, 24.179], [1.207, 5.418, 17.512], [5.464, 8.973, 18.947], [3.498, 4.867, 18.972], [6.996, 4.218, 23.08], [1.64, 1.085, 18.686], [-0.002, 4.218, 23.08], [8.274, 8.914, 18.572], [6.852, 1.474, 20.829], [9.442, 5.032, 15.7], [8.723, 7.933, 20.484], [1.75, 5.332, 22.789], [7.125, 5.31, 19.161], [3.494, 8.096, 24.551], [8.747, 2.806, 22.597], [2.047, 1.998, 16.82], [0.743, 4.72, 15.959], [10.074, 9.421, 20.689], [7.118, 0.397, 14.495], [7.668, 5.184, 15.93], [1.671, 3.791, 19.482], [6.793, 0.927, 16.619], [5.056, 5.604, 12.938], [8.446, 3.676, 18.668], [9.931, 0.462, 16.883], [7.474, 9.486, 12.996], [0.425, 5.58, 19.63], [2.855, 7.538, 10.738], [9.583, 2.745, 12.077], [0.604, 8.904, 17.846], [0.434, 9.635, 16.23], [9.02, 6.345, 19.084], [5.303, 10.071, 14.533], [8.734, 1.218, 18.846], [3.394, 4.786, 14.084], [10.515, 8.999, 14.549], [5.337, 8.225, 16.362], [6.8, 8.672, 17.288], [3.528, 0.109, 14.527], [5.573, 3.925, 18.672], [4.574, 4.498, 15.496], [7.132, 6.262, 17.306], [8.58, 1.57, 14.846], [2.037, 3.419, 15.199]]}, "run_times": ["melt and quench of 2 cells with the learned potential PET-MAD, 64 runs (172 atoms): 2,239 to 7,518 s each on 4 vCPUs (AMD EPYC, Intel Xeon).", "r²SCAN relaxation, 127 runs (172 atoms): 419 to 7,161 s each on 16 vCPUs (AMD EPYC, Intel Xeon).", "HSE06 single point, 3 runs (172 atoms): 728 to 854 s each on 16 vCPUs (AMD EPYC)."]}